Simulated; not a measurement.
{"formula": "Ta4Mo", "space_group": "I4/mmm", "property": "orbital make-up of the electronic states", "method": {"name": "r²SCAN, with Löwdin's projections of the states", "program": "our DFT code", "known_error": "In our tests on 61 crystals, our DFT code and VASP agreed within 0.05 eV on a centre and 1 point on a share nine times in ten, but another choice of orbitals often changes a share by 10 to 60% of itself, and typically moves a centre by 0.1 eV, or by 0.3 for an early metal's d and 0.7 for a metal's p."}, "notes": ["Our DFT code projects the states on free atoms' orbitals, made orthogonal by Löwdin's method, and our own script averages over energy, so counts and shares are approximate.", "A shell's centre is the mean energy of the middle 80% of its filled states, over all its element's atoms, and its marks are the means around their 10% and 90% points. Its count includes its share of the bonds, so a formally empty shell has one too.", "Energies are from the Fermi level, and states are counted down to −17 eV. A shell may have gaps between its marks, so its centre is a mean and needn't be a level. Weight in a distant band can pull a mark far out, and the centre too.", "Densities of states are of both spins, and are converged to about 5%, except beside narrow peaks and in dips. Those at the Fermi level are averaged over about 0.1 eV, so beside a steep edge they take in its tail.", "The rest of the states lies in shells that aren't named, such as most elements' outer s, or in no orbital, as between the atoms. Most metals' empty p shells aren't projected on, so their neighbours' counts and shares take in part of that weight.", "These states are calculated without spin–orbit coupling, which would split Ta 5d.", "The remaining notes are on the crystal's structure and ground state.", "Another structure of this formula, one from Alexandria in space group I4/m, lies 19 meV per atom below the crystal."], "structure": {"cell": {"a": 3.256, "c": 16.481}, "sites": [["Ta", "4e", 0, 0, 0.1993], ["Ta", "4e", 0, 0, 0.4047], ["Mo", "2a", 0, 0, 0]], "relaxed_in": "r²SCAN", "starting_structure": "a calculated one from the Alexandria database"}, "values": {"filled_shells": {"Ta 5d": {"electrons_per_atom": 4.0, "centre_eV": -1.8, "lower_mark_eV": -3.8, "upper_mark_eV": -0.3}, "Mo 4d": {"electrons_per_atom": 5.4, "centre_eV": -1.91, "lower_mark_eV": -3.8, "upper_mark_eV": -0.4}}, "states_at_the_fermi_level_per_eV_per_atom": 1.08, "mean_states_per_eV_per_atom_in_ranges_from_the_fermi_level": {"−1.5 to 0 eV": 1.36, "−0.3 to 0 eV": 1.32, "0 to 0.3 eV": 0.89, "0 to 1.5 eV": 0.49}, "shares_at_the_fermi_level_percent": {"Ta 5d": 67, "Mo 4d": 18, "the rest": 15}, "states_at_the_fermi_level_per_eV_per_atom_of_its_element": {"Ta 5d": 0.91, "Mo 4d": 0.98}}, "ground_state": {"method": "r²SCAN", "program": "our DFT code", "energy_above_hull_meV_per_atom": 20, "magnetic_order": "none"}, "notes_on_the_results": {"notes": ["Within 1.5 eV of the Fermi level the density of states, per eV and atom and averaged over about 0.1 eV, is highest (1.72) at −0.45 eV. It stays above half of that from −2.03 to +0.18 eV, which reaches beyond those 1.5 eV. Within 1.5 eV of the Fermi level it is lowest (0.24) at +1.35 eV."]}, "run_times": {"this_property": ["Our DFT code, r²SCAN single point with density of states (5 atoms, 11×11×11 k-mesh, 21×21×21 k-mesh for the density of states): 14 s on 16 vCPUs (AMD EPYC)."]}}